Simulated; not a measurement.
{"formula": "FeVO4", "space_group": "I-4", "property": "relaxed structure and formation energy", "method": {"name": "r²SCAN+U (U = 2.5 eV on Fe and 1 eV on V)", "program": "dft", "known_error": "On oxides and halides with a U in our tests, it missed measured formation enthalpies by 0.03 eV per atom and volumes by 1% on average. Its competing phases and elements may have used any of our builds. Put on one zero, their energies agreed within 0.13 meV per atom in nine of ten, but about one magnetic run in fifty ended in another state."}, "notes": ["The hull is built from a list of measured and predicted phases of these elements, in the same method. Most of those were relaxed by a learned potential and then loosely by DFT, which in a few left the potential's cell as it was.", "The energies of the metals with a U, and of O₂, F₂ and Cl₂, each have a shift that is fitted to measured formation enthalpies.", "The formation energy is relative to Fe's fitted energy, V's fitted energy and O₂'s fitted energy.", "Its gap is called direct or indirect in the zone of the magnetic cell, which is twice as large as the crystal's primitive cell and folds its bands.", "In our tests on oxides, the gap in r²SCAN with a U missed measured ones by 0.5 eV on average, and was about as often too wide as too narrow.", "r²SCAN+U can choose the wrong magnetic order, or give one to a crystal that really has none."], "values": {"formation_energy_eV_per_atom": -2.012, "energy_above_hull_meV_per_atom": 60, "band_gap_eV": 2.9, "gap_is_direct": false, "least_direct_gap_eV": 2.94, "density_g_per_cm3": 2.17, "volume_Å3_per_atom": 21.74, "magnetic_order": "antiferromagnetic", "kind_of_order_is_decided_in_this_method": true, "net_moment_μB_per_formula_unit": 0.0, "dimensions_of_bonding": 3, "is_polar": false, "nearest_neighbours_Å": {"V–O": 1.7, "Fe–O": 1.86}, "neighbours": {"Fe": "4 O at 1.86 Å [FeO₄ tetrahedron]", "V": "4 O at 1.70 Å [VO₄ tetrahedron]", "O": "1 V at 1.70 Å and 1 Fe at 1.86 Å (V–O–Fe 156°)"}, "shortest_distances_of_other_pairs_Å": {"Fe–V": 3.49}, "lowest_mixture_of_other_formulas": [{"formula": "Fe2V4O13", "space_group": "P2_1/c", "share_of_atoms": 0.792, "formation_energy_eV_per_atom": -2.169, "structure_is_from": "the Materials Project"}, {"formula": "Fe2O3", "space_group": "R-3c", "share_of_atoms": 0.208, "formation_energy_eV_per_atom": -1.703, "structure_is_from": "the Materials Project"}], "energy_above_that_mixture_meV_per_atom": 60}, "measured": ["Measured on FeVO4 (phase I, P-1): band gap 2.1 eV.", "Measured on FeVO4 (P-1): density 3.68 g/cm³.", "Measured on FeVO4 (P-1): density 3650 kg/m³.", "Measured on FeVO4 (P-1): formation enthalpy -277.72 kcal/mol (298 K).", "Measured on FeVO4 (P-1): optical gap 2.1 eV.", "Measured on VFeO4 (Cmcm): volume 11.86 Å³/atom (diffraction)."], "structure": {"cell": {"a": 5.646, "c": 8.186}, "sites": [["Fe", "2a", 0, 0, 0], ["V", "2c", 0, 0.5, 0.25], ["O", "8g", 0.0645, 0.2615, 0.1302]], "relaxed_in": "r²SCAN+U (U = 2.5 eV on Fe and 1 eV on V)", "before_relaxation": {"source": "a calculated one from the Alexandria database", "space_group": "I-4", "cell": {"a": 5.623, "c": 8.344}, "sites": [["Fe", "2a", 0, 0, 0], ["V", "2c", 0, 0.5, 0.25], ["O", "8g", 0.0788, 0.2602, 0.1301]]}}, "notes_on_the_results": {"notes": ["DFT reaches this structure both by itself and after a learned potential has taken the relaxation's first steps. No distortion of lower symmetry was looked for, except any that an order of spins or orbitals brings, so the crystal may be unstable against one.", "Through its 4 O, Fe shares corners with 4 V. Through its 4 O, V shares corners with 4 Fe.", "Another structure of this formula, a measured one (COD 1525160) in space group P-1, lies 60 meV per atom below the crystal. That structure has a formation energy of −2.071 eV per atom and 13.0 Å³ per atom, and is listed with 36 atoms in its primitive cell. On its own mesh of k-points, that structure's gap is 2.6 eV in r²SCAN+U (a full calculation may find another magnetic order, and a gap that differs by about 1 eV).", "Occupations of the d shells' natural orbitals, out of 1 for each spin, with U = 2.5 eV on Fe and 1 eV on V: Fe, majority 0.99 × 5 and minority 0.19 × 3, 0.13 × 2; V, 0.35, 0.34, 0.32, 0.30, 0.29 in both spins."]}, "run_times": {"relaxation_and_ground_state": ["The learned potential PET-OMat, first guess at the structure, which DFT may not use (6 atoms): 9 s on 4 vCPUs (AMD EPYC).", "r²SCAN+U single point, 10 runs (spin-polarised): from 5 s (6 atoms, 4×4×4 k-mesh, light settings) to 38 s (6 atoms, 300 k-points) on 4 vCPUs, summing to 2.2 min.", "r²SCAN+U relaxation, 2 runs (6 atoms, 4×4×4 k-mesh, spin-polarised): 16 s (5 steps) and 34 s (12 steps) on 4 vCPUs (Intel Xeon).", "r²SCAN+U single point (6 atoms, 4×4×4 k-mesh, light settings): 3 s on 4 vCPUs (AMD EPYC).", "r²SCAN+U single point with band energies, 2 runs (12 atoms, 150 k-points, spin-polarised): 17 s (bands at 29 k-points) and 18 s (bands at 51 k-points) on 16 vCPUs.", "Together these used 22 vCPU-minutes."]}}